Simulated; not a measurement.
{"formula": "MnP2O6", "space_group": "C2/c", "property": "orbital make-up of the electronic states", "method": {"name": "r²SCAN+U (U = 1.7 eV on Mn), with Löwdin's projections of the states", "program": "our DFT code", "known_error": "In our tests on eleven compounds of Cr to Ni, VASP's U, which acts on other orbitals than our DFT code's, gave the d states 1 to 9 points more of the valence edge, in one made the lowest empty state another band's, and moved the d states' centre up by up to 0.4 eV and the anion's p down by up to 0.6 in the five where those were compared, while another choice of orbitals often changes a share by 10 to 60% of itself."}, "notes": ["Our DFT code projects the states on free atoms' orbitals, made orthogonal by Löwdin's method, and our own script averages over energy, so counts and shares are approximate.", "A shell's centre is the mean energy of the middle 80% of its filled states, over all its element's atoms, and its marks are the means around their 10% and 90% points. Its count includes its share of the bonds, so a formally empty shell has one too.", "Energies are from the valence-band top, and states are counted down to −12 eV. A shell may have gaps between its marks, so its centre is a mean and needn't be a level. Weight in a distant band can pull a mark far out, and the centre too.", "The U lowers the filled states of the shell that it acts on and raises the empty ones, so these figures depend on its size.", "The shares of the highest filled and the lowest empty state are means over any states that are degenerate with them. Those within 0.3 eV can differ, since a flatter band nearby can outweigh that state.", "The remaining notes are on the crystal's structure and ground state.", "A crystal with this formula and space group has been made, but this one began from another, predicted structure, and needn't have the same arrangement of atoms.", "In our tests on oxides of divalent Mn or Ni, the gap in r²SCAN with a U was mostly too narrow, by up to 1.8 eV.", "r²SCAN+U can choose the wrong magnetic order, or give one to a crystal that really has none."], "caution": "Some of these results are doubtful; see the notes after them.", "values": {"filled_shells": {"Mn 3d": {"electrons_per_atom": 5.2, "centre_eV": -1.73, "lower_mark_eV": -4.8, "upper_mark_eV": -0.1}, "P 3p": {"electrons_per_atom": 1.0, "centre_eV": -6.81, "lower_mark_eV": -10.3, "upper_mark_eV": -3.1}, "O 2p": {"electrons_per_atom": 4.9, "centre_eV": -4.3, "lower_mark_eV": -7.9, "upper_mark_eV": -1.9}}, "shares_within_0.3_eV_of_the_valence_band_top_percent": {"Mn 3d": 61, "O 2p": 33, "P 3p": 1, "the rest": 4}, "shares_within_0.3_eV_of_the_conduction_band_bottom_percent": {"Mn 3d": 5, "O 2p": 5, "P 3p": 1, "the rest": 89}, "shares_of_the_highest_filled_state_percent": {"Mn 3d": 59, "O 2p": 36, "P 3p": 1, "the rest": 3}, "shares_of_the_lowest_empty_state_percent": {"O 2p": 3, "Mn 3d": 2, "P 3p": 1, "the rest": 93}}, "structure": {"cell": {"a": 10.005, "b": 9.15, "c": 4.985, "beta": 106.95}, "sites": [["Mn", "4e", 0, 0.122, 0.25], ["P", "8f", 0.2146, 0.4128, 0.2371], ["O", "8f", 0.1293, 0.0707, 0.6691], ["O", "8f", 0.1508, 0.4964, 0.4551], ["O", "8f", 0.1531, 0.2643, 0.1956]], "relaxed_in": "r²SCAN+U (U = 1.7 eV on Mn)", "starting_structure": "a calculated one from the Alexandria database"}, "ground_state": {"method": "r²SCAN+U", "program": "our DFT code", "energy_above_hull_meV_per_atom": 0, "magnetic_order": "antiferromagnetic"}, "notes_on_the_results": {"notes": ["What a shell has below the lowest energy that is counted, as in the 2s bands of N, O and F, is left out, so its count can be short. That limit may run through a band here, so the marks and centres of P 3p may depend on it.", "The rest of the states lies in shells that aren't named, such as most elements' outer s, or in no orbital, as between the atoms. At the conduction-band bottom it is so large that the named shells are a poor description. Most metals' empty p shells aren't projected on, so their neighbours' counts and shares take in part of that weight."]}, "run_times": {"this_property": ["Our DFT code, r²SCAN+U single point with density of states (36 atoms, 45 k-points, 432-point k-mesh for the density of states, spin-polarised): 1.9 min on 16 vCPUs (AMD EPYC)."]}}